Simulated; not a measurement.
{"material": "amorphous Al₇₃Nb₂₇ oxide", "family": "amorphous high-κ oxides", "design": {"base": "Al", "second": "Nb", "second_percent": 27, "third": null, "third_percent": 0, "fourth": null, "fourth_percent": 0, "nitrogen": 0}, "nominal_atomic_percent": {"Al": 26.35, "Nb": 9.75, "O": 63.9}, "method": "One cell of this glass, which learned potentials quenched from the melt and DFT then relaxed. One cell's values scatter about the glass's. Springs kept the hot anions from pairing. So fast a quench leaves more disorder than a real glass has, and the composition may really crystallise or unmix. VASP then calculated the cells in r²SCAN+rVV10 at one k-point, without spin. A learned potential proposes how the ions follow a strain or a field, and directions in which it slides are pinned. That can leave one cell's modulus a fifth too high. The moduli are Voigt's averages, an upper bound. Neighbours are counted within 1.32 times the cation's usual distance to its three nearest anions, and their means are over the cations. The mean bond length averages each kind of bond's median. The formation energy is from the elements' crystals and molecules, with no correction. The electrons' responses are plain r²SCAN's. The spectrum is of independent electrons on a finer mesh, with the empty bands raised by HSE06's shift. Tauc's line is fitted where α is 30,000 to 200,000 per cm, and no gap is given where it ends well below the cells' lowest transitions. The index is at 633 nm, from ε∞ in a finite field, with that spectrum's dispersion.", "check_against_measurements": {"summary": "Against measurements on dense films and bulk glasses of oxides and oxynitrides, this method's mean error, and its root-mean-square error in a change, were: density 1% low and 5% (45 cases); Young's modulus 18% low and 21% (29 cases); index 1% high and 3% (34 cases); dielectric constant κ 3% low and 37% (76 cases); Tauc gap 13% low and 23% (31 cases, and 1 with no value). Over amorphous materials of all sorts, they were 1% high and 2% for 50 bond lengths, and 1% high and 13% for 53 coordination numbers. No formation energy or thermal conductivity was compared.", "properties": {"density": {"bar": "met", "least_change_taken_as_resolved": "12%"}, "Young's modulus": {"bar": "missed, with an error in a change of 21% (23% among films), against a bar of 11% and 64% for predicting no change", "least_change_taken_as_resolved": "26%"}, "refractive index": {"bar": "missed, with an error in a change of 4.1% among films, against a bar of 3.5% and 19% for predicting no change", "least_change_taken_as_resolved": "7%"}, "dielectric constant κ": {"bar": "missed, with an error in a change of 37% (45% among films), against a bar of 15% and 90% for predicting no change", "least_change_taken_as_resolved": "57%"}, "Tauc gap": {"bar": "missed, with an error in a change of 23%, against a bar of 9% and 39% for predicting no change", "least_change_taken_as_resolved": "26%"}, "mean bond length": {"bar": "missed, with an error in a change of 2.7% among films, against a bar of 2% and 22% for predicting no change", "least_change_taken_as_resolved": "4%"}, "mean coordination number": {"bar": "missed, with an error in a change of 13% (15% among films), against a bar of 10% and 69% for predicting no change", "least_change_taken_as_resolved": "17%"}}}, "atoms_in_the_cell": {"Al": 27, "Nb": 9, "O": 63}, "density_g_per_cm3": 3.875, "youngs_modulus_gpa": 151.568, "mean_coordination": 5.0, "mean_bond_length_angstrom": 1.862, "formation_energy_ev_per_atom": -3.101, "static_dielectric_constant": 13.215, "refractive_index": 1.896, "tauc_gap_ev": 4.194, "bulk_modulus_gpa": 115.711, "shear_modulus_gpa": 59.128, "electronic_dielectric_constant": 3.479, "hse06_gap_between_levels_at_gamma_ev": 4.388, "failures": [], "structure_from_the_learned_potential": {"cubic_cell_side_angstrom": 10.337, "positions_angstrom": {"Al": [[7.448, 8.678, 3.663], [9.84, 0.26, 9.08], [9.604, 5.707, 3.538], [7.982, 9.338, 0.756], [9.785, 0.498, 3.791], [3.914, 0.279, 5.413], [1.414, 5.117, 0.601], [6.108, 5.263, 6.795], [9.063, 2.817, 8.601], [4.341, 4.966, 0.991], [8.672, 10.239, 6.228], [4.386, 9.538, 2.44], [7.163, 6.638, 1.464], [0.257, 3.35, 2.967], [6.048, 8.44, 6.778], [6.634, 7.081, 9.201], [6.623, 4.359, 9.889], [5.675, 6.685, 4.449], [3.556, 7.451, 6.04], [9.107, 4.959, 0.454], [2.469, 5.738, 3.473], [1.025, 8.756, 7.302], [0.851, 1.451, 6.732], [0.652, 4.53, 7.911], [1.817, 8.744, 4.055], [8.703, 2.056, 1.083], [6.28, 0.968, 2.33]], "Nb": [[3.853, 1.758, 9.805], [7.312, 3.514, 4.484], [6.481, 1.468, 7.599], [3.556, 8.383, 9.678], [0.377, 8.276, 1.514], [8.855, 6.839, 6.488], [3.645, 4.921, 8.456], [3.43, 3.088, 5.91], [3.436, 2.453, 2.743]], "O": [[9.624, 8.757, 6.795], [3.747, 6.175, 9.951], [4.88, 1.417, 6.615], [9.274, 6.966, 4.655], [3.258, 4.092, 4.343], [3.177, 6.275, 7.346], [1.648, 2.359, 3.317], [2.125, 4.116, 6.724], [0.166, 4.051, 1.309], [9.685, 4.396, 9.158], [8.324, 10.055, 4.432], [3.463, 10.281, 9.464], [6.932, 7.965, 5.216], [0.863, 4.983, 3.676], [0.083, 2.877, 7.403], [6.868, 8.096, 0.345], [7.888, 3.553, 0.672], [9.478, 9.3, 10.183], [8.697, 5.886, 2.047], [8.674, 8.639, 2.219], [2.723, 2.311, 0.849], [5.843, 5.519, 8.553], [9.658, 1.751, 9.977], [9.567, 1.825, 2.621], [5.717, 1.207, 9.257], [6.078, 4.92, 4.648], [6.872, 2.366, 3.138], [10.094, 0.901, 5.498], [0.424, 6.601, 0.592], [3.756, 6.772, 4.319], [1.652, 9.14, 0.722], [1.901, 8.328, 5.794], [7.832, 5.226, 6.421], [4.786, 3.725, 9.973], [4.586, 0.915, 1.765], [6.475, 7.211, 2.976], [0.861, 0.126, 7.943], [8.652, 0.944, 7.856], [1.854, 4.681, 9.278], [2.739, 5.244, 1.76], [5.16, 8.182, 8.637], [7.284, 3.139, 8.488], [5.957, 5.496, 0.972], [7.84, 5.926, 9.968], [0.055, 6.091, 7.173], [7.523, 0.678, 1.102], [6.057, 9.728, 3.064], [4.811, 4.041, 6.891], [4.414, 9.066, 6.161], [2.031, 8.136, 8.596], [3.311, 9.674, 3.841], [6.902, 10.054, 6.831], [9.052, 4.018, 3.96], [7.446, 7.582, 7.71], [0.566, 9.638, 3.23], [3.203, 2.615, 8.35], [2.447, 1.309, 5.993], [4.087, 8.417, 1.168], [5.282, 6.742, 6.27], [7.316, 2.429, 5.926], [1.51, 7.358, 2.997], [4.639, 3.698, 2.242], [4.29, 1.71, 4.313]]}}, "structure_relaxed_by_dft": {"cubic_cell_side_angstrom": 10.33, "positions_angstrom": {"Al": [[7.432, 8.687, 3.664], [9.826, 0.277, 9.076], [9.636, 5.717, 3.523], [7.954, 9.376, 0.748], [9.78, 0.486, 3.788], [3.911, 0.265, 5.393], [1.446, 5.072, 0.592], [6.108, 5.268, 6.805], [9.049, 2.83, 8.587], [4.353, 4.956, 1.001], [8.66, 10.248, 6.224], [4.372, 9.543, 2.431], [7.172, 6.668, 1.458], [0.264, 3.334, 2.982], [6.04, 8.435, 6.776], [6.617, 7.095, 9.205], [6.626, 4.381, 9.886], [5.67, 6.686, 4.45], [3.544, 7.436, 6.05], [9.134, 4.997, 0.443], [2.475, 5.698, 3.497], [1.019, 8.771, 7.288], [0.861, 1.464, 6.717], [0.655, 4.522, 7.887], [1.813, 8.701, 4.035], [8.7, 2.093, 1.093], [6.261, 0.997, 2.338]], "Nb": [[3.854, 1.731, 9.814], [7.321, 3.533, 4.507], [6.482, 1.477, 7.59], [3.534, 8.322, 9.691], [0.327, 8.211, 1.509], [8.847, 6.842, 6.476], [3.644, 4.869, 8.444], [3.466, 3.053, 5.896], [3.433, 2.499, 2.733]], "O": [[9.608, 8.76, 6.793], [3.682, 6.16, 9.975], [4.884, 1.402, 6.581], [9.268, 6.962, 4.645], [3.28, 4.077, 4.323], [3.19, 6.244, 7.345], [1.646, 2.337, 3.336], [2.151, 4.079, 6.722], [0.17, 4.05, 1.325], [9.683, 4.406, 9.143], [8.31, 10.053, 4.438], [3.445, 10.256, 9.53], [6.936, 7.961, 5.221], [0.876, 4.948, 3.715], [0.07, 2.884, 7.376], [6.854, 8.118, 0.343], [7.89, 3.594, 0.685], [9.437, 9.3, 10.153], [8.738, 5.957, 2.028], [8.644, 8.676, 2.212], [2.726, 2.381, 0.846], [5.821, 5.534, 8.555], [9.647, 1.771, 9.974], [9.556, 1.819, 2.626], [5.715, 1.206, 9.25], [6.069, 4.921, 4.634], [6.854, 2.37, 3.184], [10.092, 0.903, 5.492], [0.446, 6.549, 0.543], [3.741, 6.758, 4.321], [1.614, 9.067, 0.724], [1.891, 8.311, 5.782], [7.823, 5.214, 6.401], [4.793, 3.735, 9.968], [4.57, 0.925, 1.747], [6.483, 7.211, 2.982], [0.848, 0.143, 7.935], [8.636, 0.967, 7.857], [1.857, 4.62, 9.256], [2.747, 5.168, 1.792], [5.136, 8.174, 8.641], [7.273, 3.162, 8.481], [5.946, 5.552, 0.945], [7.842, 5.95, 9.96], [0.055, 6.073, 7.146], [7.508, 0.725, 1.11], [6.04, 9.742, 3.066], [4.839, 4.02, 6.89], [4.409, 9.052, 6.153], [2.03, 8.139, 8.563], [3.295, 9.656, 3.831], [6.906, 10.045, 6.843], [9.036, 4.035, 3.916], [7.431, 7.568, 7.703], [0.549, 9.591, 3.23], [3.244, 2.583, 8.327], [2.454, 1.29, 5.991], [4.069, 8.397, 1.185], [5.279, 6.738, 6.266], [7.34, 2.418, 5.939], [1.472, 7.298, 2.992], [4.707, 3.685, 2.226], [4.274, 1.701, 4.295]]}}, "run_times": ["melt and quench on the learned potential PET-MAD-S 1.6, 6 runs (99 to 100 atoms): 2,753 to 6,504 s each on 4 vCPUs (AMD EPYC, Intel Xeon).", "r²SCAN+rVV10 relaxation in VASP, 6 runs (99 to 100 atoms): 222 to 877 s each on 16 vCPUs (AMD EPYC, Intel Xeon).", "r²SCAN response to a field in VASP, 4 runs (99 to 100 atoms): 1,072 to 1,803 s each on 16 vCPUs (AMD EPYC, Intel Xeon).", "r²SCAN+rVV10 force constants in VASP, 4 runs (99 to 100 atoms): 438 to 613 s each on 16 vCPUs (AMD EPYC).", "r²SCAN+rVV10 elastic constants in VASP, 6 runs (99 to 100 atoms): 570 to 1,103 s each on 16 vCPUs (AMD EPYC, Intel Xeon).", "HSE06 levels in VASP, 4 runs (99 to 100 atoms): 142 to 380 s each on 16 vCPUs (AMD EPYC, Intel Xeon).", "r²SCAN optical spectrum in VASP, 4 runs (99 to 100 atoms): 495 to 900 s each on 16 vCPUs (AMD EPYC, Intel Xeon)."]}